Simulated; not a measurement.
{"formula": "Rb2BaOsO4", "space_group": "I-4", "property": "relaxed structure and formation energy", "method": {"name": "r²SCAN", "program": "dft", "known_error": "On oxides and halides in our tests, it missed measured formation enthalpies by 0.07 eV per atom and volumes by 1% on average. Its competing phases and elements may have used any of our builds. Put on one zero, their energies agreed within 0.13 meV per atom in nine of ten, but about one magnetic run in fifty ended in another state."}, "notes": ["The values with spin–orbit coupling rest on a further run, with no atom moved and the spins started along c. All the others leave it out.", "The hull is built from a list of measured and predicted phases of these elements, in the same method. Most of those were relaxed by a learned potential and then loosely by DFT, which in a few left the potential's cell as it was.", "In our tests the cohesive energies of 22 transition metals missed by 0.4 eV per atom on average, and a compound carries its elements' errors in proportion.", "A label such as Rb1 counts that element's sites, in the structure's order.", "The formation energy is relative to bcc Rb, bcc Ba, hcp Os and O₂ molecules.", "Our list of phases has no other structure of this formula, so none was compared.", "With spin–orbit coupling a gap in r²SCAN is usually too narrow, so it needn't be nearer the real one than the gap without.", "The magnetic orders were compared without spin–orbit coupling, which is strong on Os, and can change which is lowest.", "r²SCAN can choose the wrong magnetic order, or give one to a crystal that really has none."], "caution": "Some of these results are doubtful; see the notes after them.", "values": {"formation_energy_eV_per_atom": -1.768, "energy_above_hull_meV_per_atom": 34, "cohesive_energy_eV_per_atom": 4.64, "band_gap_eV": 0.37, "gap_is_direct": false, "least_direct_gap_eV": 0.46, "density_g_per_cm3": 6.15, "volume_Å3_per_atom": 19.0, "magnetic_order": "ferromagnetic", "kind_of_order_is_decided_in_this_method": false, "net_moment_μB_per_formula_unit": 2.0, "formation_energy_with_spin_orbit_eV_per_atom": -1.765, "band_gap_with_spin_orbit_eV": 0.27, "dimensions_of_bonding": 3, "is_polar": false, "nearest_neighbours_Å": {"Os–O": 1.89, "Rb–O": 2.69, "Ba–O": 2.83}, "neighbours": {"Rb1": "8 O (4 at 2.91 and 4 at 2.99 Å) [distorted RbO₈ cube]", "Rb2": "4 O at 2.69 Å [RbO₄ square]", "Ba": "8 O (4 at 2.83 and 4 at 3.07 Å) [distorted BaO₈ cube]", "Os": "4 O at 1.89 Å [OsO₄ square]", "O": "1 Os at 1.89 Å, 3 Rb (1 at 2.69, 1 at 2.91 and 1 at 2.99 Å) and 2 Ba at 2.83 and 3.07 Å"}, "shortest_distances_of_other_pairs_Å": {"Rb–Ba": 3.64, "Rb–Os": 3.64, "Rb–Rb": 3.71, "Ba–Os": 3.71}, "lowest_mixture_of_other_formulas": [{"formula": "Rb4OsO4", "space_group": "I4/m", "share_of_atoms": 0.562, "formation_energy_eV_per_atom": -1.415, "structure_is_from": "Alexandria"}, {"formula": "Ba5Os2O10", "space_group": "Cc", "share_of_atoms": 0.425, "formation_energy_eV_per_atom": -2.366, "structure_is_by_analogy": true}, {"formula": "Os", "share_of_atoms": 0.013}], "energy_above_that_mixture_meV_per_atom": 34}, "structure": {"cell": {"a": 6.459, "c": 7.285}, "sites": [["Rb", "2a", 0, 0, 0], ["Rb", "2c", 0, 0.5, 0.25], ["Ba", "2b", 0, 0, 0.5], ["Os", "2d", 0, 0.5, 0.75], ["O", "8g", 0.1947, 0.2825, 0.7407]], "relaxed_in": "r²SCAN", "before_relaxation": {"source": "a calculated one from the Alexandria database", "space_group": "I-4", "cell": {"a": 6.531, "c": 7.53}, "sites": [["Rb", "2a", 0, 0, 0], ["Rb", "2c", 0, 0.5, 0.25], ["Ba", "2b", 0, 0, 0.5], ["Os", "2d", 0, 0.5, 0.75], ["O", "8g", 0.1824, 0.2724, 0.7342]]}}, "notes_on_the_results": {"notes": ["DFT reaches this structure both by itself and after a learned potential has taken the relaxation's first steps. No distortion of lower symmetry was looked for, except any that an order of spins or orbitals brings, so the crystal may be unstable against one.", "Through its 8 O, Ba shares edges with 4 Os, and corners with 8 Ba. Through its 4 O, Os shares edges with 4 Ba. That count leaves out Rb.", "The magnetic order is undecided, since the lowest states are too close to rank with confidence.", "The gap depends on the order: in r²SCAN and on the same k-points, another state, with opposed spins and no net moment, has a gap that is 0.20 eV wider.", "The band gap is indirect, from a point near k = (0.22, 0.27, 0) to the zone-boundary point k = (0, 0, 1). Both edges of the gap belong to the majority spin. The least direct gap within one spin lies at the zone-boundary point k = (0, 0, 1). Here k is in the reciprocal axes of the conventional cell.", "Without a U, the gap in r²SCAN of a compound with moments on an open d shell can be several times too narrow."]}, "run_times": {"relaxation_and_ground_state": ["The learned potential PET-MAD, first guess at the structure, which DFT may not use (8 atoms): 12 s on 4 vCPUs (AMD EPYC).", "r²SCAN single point, 12 runs: from 9 s (8 atoms, 72 k-points, light settings) to 33 s (32 atoms, 18 k-points, spin-polarised, light settings) on 4 vCPUs (Intel Xeon), summing to 4.1 min.", "r²SCAN single point, 2 runs (spin-polarised, light settings): 16 s (32 atoms, 3×3×3 k-mesh) and 19 s (16 atoms, 64 k-points) on 16 vCPUs (Intel Xeon).", "r²SCAN relaxation, 4 runs (spin-polarised): from 13 s (8 atoms, 256 k-points, 2 steps) to 54 s (16 atoms, 128 k-points, 2 steps) on 16 vCPUs (Intel Xeon), summing to 2.4 min.", "r²SCAN relaxation (8 atoms, 4×4×4 k-mesh, spin-polarised, 5 steps): 23 s on 4 vCPUs (Intel Xeon).", "r²SCAN single point with band energies (8 atoms, 256 k-points, bands at 129 k-points, spin-polarised): 28 s on 16 vCPUs (Intel Xeon).", "r²SCAN single point with band energies, 3 runs (8 atoms, spin-polarised): from 31 s (72 k-points, bands at 16 k-points) to 58 s (256 k-points, bands at 29 k-points) on 4 vCPUs (Intel Xeon), summing to 2.1 min.", "r²SCAN+SOC single point with band energies, 2 runs (8 atoms, 72 k-points): 18 s (bands at 16 k-points) and 35 s (with a search for the band edges over many further k-points) on 16 vCPUs (Intel Xeon).", "Together these used 97 vCPU-minutes."]}}